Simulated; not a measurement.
{"formula": "Tl3Tb2DyTe6", "space_group": "C2/m", "property": "refractive index and optical absorption", "method": {"name": "r²SCAN+rVV10 by independent particles, moved to HSE06's gap, without excitons, local fields, phonons or spin–orbit coupling", "program": "our DFT code", "known_error": "We have no test with 4f electrons held in the core, and in our tests on 54 other crystals with direct gaps over 1.2 eV, it missed the refractive index measured below the gap by 3% on average."}, "notes": ["The onsets share the error of HSE06's gap. In our tests on six semiconductors with 4f electrons in the core, HSE06's gap was narrower than the measured one, mostly an edge of absorption, by 0.35 eV on average and by up to 0.6.", "Coordinates of k are in the reciprocal axes of the conventional cell.", "The remaining notes are on the crystal's structure and ground state.", "Tb and Dy are calculated as trivalent, with their 4f electrons held in the core, so those moments and levels are left out. Their PAW files are pslibrary's, regenerated with an added f projector that was set by agreement with VASP.", "Without spin–orbit coupling, a narrow gap in r²SCAN+rVV10 of a compound of Sb, Te, Hg or Tl can be too wide as well as too narrow.", "With spin–orbit coupling a gap in r²SCAN+rVV10 is usually too narrow, so it needn't be nearer the real one than the gap without.", "The ground state's values with spin–orbit coupling are our DFT code's without it, plus the changes that VASP finds in r²SCAN, since our DFT code can't add it with our PAW files that hold 4f electrons in the core."], "caution": "Some of these results are doubtful; see the notes after them.", "values": {"refractive_index_at_long_wavelengths": 3.01, "electronic_permittivity": 9.09, "refractive_index_at_589_nm": 3.53, "refractive_index_at_589_nm_by_polarisation": {"along b": 3.5, "along a": 3.5, "perpendicular to the ab plane": 3.57}, "birefringence_at_long_wavelengths": 0.066, "birefringence_at_589_nm": 0.065, "abbe_number": null, "onset_of_direct_absorption_at_1_per_μm_eV": 2.31, "onset_above_band_gap_eV": 1.37, "onset_of_direct_absorption_at_10_per_μm_eV": 2.82, "direct_absorption_at_589_nm_per_μm": 0.095, "efficiency_of_an_ideal_solar_cell_0.5_μm_thick_by_direct_absorption_percent": 5.3}, "structure": {"cell": {"a": 7.639, "b": 13.232, "c": 8.481, "beta": 107.47}, "sites": [["Tl", "2a", 0, 0, 0], ["Tl", "4g", 0, 0.3329, 0], ["Tb", "4h", 0, 0.1666, 0.5], ["Dy", "2d", 0, 0.5, 0.5], ["Te", "4i", 0.2399, 0, 0.7163], ["Te", "8j", 0.2381, 0.3339, 0.7159]], "relaxed_in": "r²SCAN+rVV10", "starting_structure": "a calculated one from the Alexandria database"}, "ground_state": {"method": "r²SCAN+rVV10", "program": "our DFT code", "energy_above_hull_meV_per_atom": 0, "magnetic_order_without_4f_moments": "none"}, "notes_on_the_results": {"notes": ["Every transition is moved up by 0.22 eV, which makes the least direct gap 1.63 eV, as in HSE06. The band gap in HSE06 is 0.94 eV, and without phonons nothing is absorbed between the two.", "The transition across r²SCAN+rVV10's least direct gap, at a point near k = (0, 0.1, 0.5), is forbidden or nearly so: its Kane energy 2|p|²/m is under 0.01 eV. The first transition at that point whose mean Kane energy is 1 eV or more lies 1.22 eV higher.", "Direct absorption that is under 1 per μm, but can still matter in a thick piece, begins at the least direct gap of 1.63 eV.", "The polarisations' onsets lie close together: their spread, from where one reaches 1 per μm to where all do, is 0.03 eV.", "Up to 9 eV, the mean ε₂, smoothed by 0.1 eV, has peaks of 15 at 3.1 eV, 20 at 4.2 eV and 3.2 at 7.6 eV.", "Light of 589 nm lies above the direct gap, so the index there is the real part of a complex one, which we haven't tested and which can change fast with the wavelength. The mean index rises by 0.5613 from 656 to 486 nm, for an Abbe number of 4.5, which doesn't count, since the crystal absorbs at or near those wavelengths.", "Sunlight (AM1.5G) offers 51.4 mA/cm² above the band gap of 0.94 eV, of which a film 500 nm thick on a mirror, with no reflection at its front, absorbs 9.5 by direct transitions. With only the radiative loss of a perfect absorber with that gap, a film's efficiency would be 5.3%. With so indirect a gap a real film also absorbs with a phonon's help, as silicon does, and could be far more efficient.", "If p, d or f levels of Tl and Te form a band edge, spin–orbit coupling mixes them, which can brighten a weak or forbidden transition, though not one that parity forbids. The 4f electrons of Tb and Dy are held in the core, so every transition from or to them is missing, and the real crystal can absorb light below these onsets.", "Spin–orbit coupling, which is left out, narrows the least direct gap by an estimated 0.25 eV, and may move the onsets by as much. The absorption at 589 nm could then be much stronger.", "The remaining notes are on the crystal's structure and ground state.", "The ground state's band edges weren't searched for again with spin–orbit coupling, so its gap with that may be too wide."]}, "run_times": {"this_property": ["Our DFT code, HSE06 single point with band energies (12 atoms, 36 k-points, bands at 6 k-points): 3.1 min on 32 vCPUs (Intel Xeon).", "Our DFT code, r²SCAN+rVV10 single point with independent-particle optics (12 atoms, 100 k-points, 170 bands, k·p interpolation between the k-points): 86 s on 16 vCPUs (Intel Xeon).", "Our DFT code, r²SCAN+rVV10 single point with independent-particle optics (12 atoms, 100 k-points, 1 k-point for the optics, 36 empty bands): 24 s on 16 vCPUs (Intel Xeon).", "Together these used 2.1 vCPU-hours."]}}